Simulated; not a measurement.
{"formula": "HgCr2(P2O7)2", "space_group": "P-1", "property": "refractive index and optical absorption", "method": {"name": "r²SCAN+U by independent particles, moved to HSE06's gap, without excitons, local fields, phonons or spin–orbit coupling", "program": "dft", "known_error": "We have no test on magnets, and in our tests on 54 other crystals with direct gaps over 1.2 eV, it missed the refractive index measured below the gap by 3% on average."}, "notes": ["In a magnet one shift for all transitions is crude, and those within an ion's own shell, which colour many such crystals, are missing. If p, d or f levels of Hg form a band edge, spin–orbit coupling mixes them, which can brighten a weak or forbidden transition, though not one that parity forbids, and can shrink the spread between polarisations.", "The onsets share the error of HSE06's gap. In our tests on 44 magnetic insulators of 3d metals, HSE06 missed the measured gap, mostly an edge of absorption, by 0.7 eV on average, and was usually too wide.", "The remaining notes are on the crystal's structure and ground state.", "In our tests on oxides, the gap in r²SCAN with a U missed measured ones by 0.5 eV on average, and was about as often too wide as too narrow.", "r²SCAN+U can choose the wrong magnetic order, or give one to a crystal that really has none."], "values": {"refractive_index_at_long_wavelengths": 1.77, "electronic_permittivity": 3.12, "refractive_index_at_589_nm": 1.79, "refractive_index_at_589_nm_by_polarisation": {"at 20° from a": 1.77, "at 30° from c": 1.79, "at 26° from b": 1.82}, "birefringence_at_long_wavelengths": 0.053, "birefringence_at_589_nm": 0.057, "abbe_number": 38, "onset_of_direct_absorption_at_1_per_μm_eV": 3.88, "onset_above_band_gap_eV": 0.6, "onset_of_direct_absorption_at_10_per_μm_eV": 5.8, "direct_absorption_at_589_nm_per_μm": 0, "efficiency_of_an_ideal_solar_cell_0.5_μm_thick_by_direct_absorption_percent": 0.4}, "structure": {"cell": {"a": 4.818, "b": 6.854, "c": 7.948, "alpha": 91.81, "beta": 93.12, "gamma": 105.8}, "sites": [["Hg", "1a", 0, 0, 0], ["Cr", "1b", 0, 0, 0.5], ["Cr", "1e", 0.5, 0.5, 0], ["P", "2i", 0.0257, 0.6349, 0.755], ["P", "2i", 0.3836, 0.762, 0.3054], ["O", "2i", 0.1201, 0.8185, 0.6544], ["O", "2i", 0.1384, 0.3112, 0.0896], ["O", "2i", 0.1747, 0.894, 0.306], ["O", "2i", 0.2093, 0.5348, 0.3519], ["O", "2i", 0.2693, 0.5507, 0.8104], ["O", "2i", 0.3733, 0.1905, 0.5618], ["O", "2i", 0.466, 0.7458, 0.1221]], "relaxed_in": "r²SCAN+U (U = 1 eV on Cr)", "starting_structure": "a guess, made by putting other elements into another crystal's structure, and relaxing or resizing it with learned potentials"}, "ground_state": {"method": "r²SCAN+U", "program": "dft", "energy_above_hull_meV_per_atom": 0, "magnetic_order": "antiferromagnetic"}, "notes_on_the_results": {"notes": ["Every transition is moved up by 1.44 eV, which makes the least direct gap 3.56 eV, as in HSE06. The band gap in HSE06 is 3.27 eV, and without phonons nothing is absorbed between the two.", "The transition across r²SCAN+U's least direct gap is forbidden or nearly so: its Kane energy 2|p|²/m is under 0.01 eV. No transition at that point up to 3.0 eV higher has a mean Kane energy of 1 eV.", "Direct absorption that is under 1 per μm, but can still matter in a thick piece, begins at the least direct gap of 3.56 eV.", "Some polarisation reaches 1 per μm at 3.64 eV, and at 4.22 eV all of them do, a spread of 0.58 eV. The first polarisation lies at 31° from c and the last at 27° from b, 85° apart. In between, the strongest absorption falls back to 1.6 per μm, at 3.75 eV.", "Up to 11 eV, the mean ε₂, smoothed by 0.1 eV, has peaks of 0.60 at 5.0 eV and 2.7 at 7.6 eV."]}, "run_times": {"this_property": ["HSE06 single point with band energies (42 atoms, 20 k-points, bands at 7 k-points, spin-polarised): 1.8 min on 32 vCPUs (Intel Xeon).", "r²SCAN+U single point with independent-particle optics (42 atoms, 96 k-points, 286 bands, k·p interpolation between the k-points, spin-polarised): 5.5 min on 16 vCPUs (Intel Xeon).", "r²SCAN+U single point with independent-particle optics (42 atoms, 96 k-points, 1 k-point for the optics, 77 empty bands, spin-polarised): 1.9 min on 16 vCPUs (Intel Xeon).", "Together these used 2.9 vCPU-hours."]}}